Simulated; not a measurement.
{"formula": "LaHfRh", "space_group": "P4/nmm", "property": "Bader charges", "method": {"name": "r²SCAN, with Bader's analysis of the density", "program": "our DFT code", "known_error": "In our tests on over 100 crystals, our DFT code's and VASP's mean charges of an element differed by 0.01 e in the median, and by about 0.3 e at most, in perchlorates, where our DFT code's match a calculation with all the electrons."}, "notes": ["A Bader charge is not an oxidation state: in a salt it's usually smaller, and in an alloy it also counts how the atoms share the space.", "Our own script averages the atoms' charges, and gives any maximum of the density on a bond between two like atoms of a non-metal or metalloid to those atoms.", "Electrons between the atoms, as in an electride, count as an atom's unless the density has a maximum there.", "The values leave out spin–orbit coupling."], "values": {"mean_charges_e": {"La": 1.05, "Hf": 1.3, "Rh": -2.35}, "mean_basin_volumes_Å3": {"La": 26.1, "Hf": 16.4, "Rh": 30.4}}, "structure": {"origin_choice": 2, "cell": {"a": 4.665, "c": 6.696}, "sites": [["La", "2c", 0.25, 0.25, 0.3821], ["Hf", "2a", 0.75, 0.25, 0], ["Rh", "2c", 0.25, 0.25, 0.805]], "relaxed_in": "r²SCAN", "starting_structure": "a calculated one from the Open Quantum Materials Database"}, "ground_state": {"method": "r²SCAN", "program": "our DFT code", "energy_above_hull_meV_per_atom": 0, "magnetic_order": "none"}, "run_times": {"this_property": ["Our DFT code, r²SCAN single point with Bader charges (6 atoms, 640 k-points): 24 s on 4 vCPUs (AMD EPYC)."]}}